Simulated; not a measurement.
{"formula": "MnHfBr6", "space_group": "P-31c", "property": "phonon spectrum", "method": {"name": "harmonic phonons by finite displacements in r²SCAN+U+rVV10", "program": "The DFT code for the forces and phonopy 4.13 for the interpolation, with our own scripts for the force constants and sums", "known_error": "In our tests of r²SCAN on magnetic insulators, mostly with a U, the highest optical frequency at Γ, without any longitudinal shift, was typically 1% from the measured one and at worst 35% (17 crystals), and the entropy, which lacks the spins' part, up to 22% too low (4)."}, "notes": ["The force constants are from frozen waves at 4 distinct wavevectors, on a superlattice that is at least 13 Å across.", "The LO–TO splitting is from Born charges and ε∞ found by perturbation theory with PBEsol+U, on the crystal as relaxed in PBEsol+U, with a U of 3.9 eV on Mn, so the longitudinal modes and the highest frequency are less sure than the rest.", "The sums over the modes are given whether or not the crystal survives to each temperature, and leave out anharmonicity, thermal expansion and the spins' part.", "An instability between the calculated wavevectors could be missed, as could a weak one to a uniform strain.", "The Debye temperature is that of a Debye spectrum with the same mean frequency, and can lie far from the usual one, which rests on the sound waves.", "The dispersion's lines are in the reciprocal axes of the conventional cell, and run from Γ up to the wave that doubles the primitive cell. A point with * is interpolated, which is least sure for the lowest branches, and can make a real mode imaginary. At ζ = 0 the longitudinal modes have their shift for that direction.", "The values leave out spin–orbit coupling.", "The remaining notes are on the crystal's structure and ground state.", "In our tests on five chlorides and bromides, the gap in r²SCAN with a U was up to 1.5 eV too narrow.", "r²SCAN+U+rVV10 can choose the wrong magnetic order, or give one to a crystal that really has none."], "values": {"has_imaginary_modes": false, "highest_frequency_cm-1": 239, "optical_frequencies_at_gamma_cm-1": [20, 20, 40, 56, 56, 57, 57, 58, 61, 70, 71, 79, 79, 80, 80, 83, 84, 99, 99, 102, 102, 106, 106, 108, 108, 145, 149, 150, 150, 151, 151, 158, 159, 170, 170, 171, 171, 200, 201, 201, 201, 201, 202, 215, 239], "frequencies_at_zone_boundary_cm-1": {"A": [14, 14, 14, 14, 28, 28, 56, 56, 56, 56, 60, 60, 71, 71, 80, 80, 80, 80, 84, 84, 100, 100, 100, 100, 108, 108, 108, 108, 147, 147, 150, 150, 150, 150, 159, 159, 171, 171, 171, 171, 201, 201, 201, 201, 201, 201, 238, 238], "M": [30, 31, 36, 39, 44, 46, 56, 57, 58, 61, 61, 63, 64, 68, 68, 68, 82, 83, 85, 86, 93, 93, 97, 98, 112, 112, 114, 116, 147, 147, 150, 151, 154, 155, 163, 164, 178, 179, 183, 183, 199, 200, 200, 202, 210, 215, 217, 218], "L": [30, 30, 38, 38, 44, 44, 58, 58, 59, 59, 62, 62, 66, 66, 68, 68, 82, 82, 86, 86, 93, 93, 98, 98, 112, 112, 115, 115, 147, 147, 151, 151, 154, 154, 163, 163, 178, 178, 186, 186, 198, 198, 200, 200, 213, 213, 218, 218]}, "dispersion_cm-1": {"(ζ, 0, 0)": {"ζ = 0": [0, 0, 0, 20, 20, 40, 56, 56, 57, 57, 58, 61, 70, 71, 79, 79, 80, 83, 84, 88, 99, 99, 102, 102, 106, 107, 108, 108, 145, 149, 150, 150, 151, 158, 159, 163, 170, 170, 171, 195, 200, 201, 201, 201, 202, 215, 221, 239], "ζ = 1/4*": [17, 18, 29, 38, 39, 44, 53, 54, 58, 59, 59, 60, 64, 67, 76, 77, 82, 84, 87, 89, 93, 94, 98, 98, 110, 111, 112, 113, 146, 148, 149, 151, 157, 157, 160, 163, 173, 175, 175, 190, 199, 202, 202, 206, 208, 211, 221, 224], "ζ = 1/2": [30, 31, 36, 39, 44, 46, 56, 57, 58, 61, 61, 63, 64, 68, 68, 68, 82, 83, 85, 86, 93, 93, 97, 98, 112, 112, 114, 116, 147, 147, 150, 151, 154, 155, 163, 164, 178, 179, 183, 183, 199, 200, 200, 202, 210, 215, 217, 218]}, "(ζ, ζ, 0)": {"ζ = 0": [0, 0, 0, 20, 20, 40, 56, 56, 57, 57, 58, 61, 70, 71, 79, 79, 80, 83, 84, 88, 99, 99, 102, 102, 106, 107, 108, 108, 145, 149, 150, 150, 151, 158, 159, 163, 170, 170, 171, 195, 200, 201, 201, 201, 202, 215, 221, 239], "ζ = 1/3*": [39, 39, 44, 44, 48, 48, 52, 52, 52, 56, 56, 57, 65, 65, 67, 68, 84, 84, 86, 89, 93, 93, 96, 96, 112, 112, 120, 120, 146, 146, 152, 152, 155, 156, 166, 166, 175, 175, 179, 183, 200, 200, 201, 201, 204, 213, 221, 221], "ζ = 1/2": [30, 31, 36, 39, 44, 46, 56, 57, 58, 61, 61, 63, 64, 68, 68, 68, 82, 83, 85, 86, 93, 93, 97, 98, 112, 112, 114, 116, 147, 147, 150, 151, 154, 155, 163, 164, 178, 179, 183, 183, 199, 200, 200, 202, 210, 215, 217, 218]}, "(0, 0, ζ)": {"ζ = 0": [0, 0, 0, 20, 20, 40, 56, 56, 57, 57, 58, 61, 70, 72, 79, 79, 80, 80, 83, 84, 99, 99, 102, 102, 106, 106, 108, 108, 145, 149, 150, 150, 151, 151, 158, 159, 170, 170, 171, 171, 200, 201, 201, 201, 201, 202, 234, 239], "ζ = 1/4*": [8, 8, 15, 19, 19, 37, 56, 56, 57, 57, 59, 61, 70, 72, 80, 80, 80, 80, 83, 84, 99, 99, 101, 101, 107, 107, 108, 108, 146, 148, 150, 150, 151, 151, 158, 159, 170, 170, 171, 171, 200, 201, 201, 201, 201, 202, 236, 239], "ζ = 1/2": [14, 14, 14, 14, 28, 28, 56, 56, 56, 56, 60, 60, 71, 71, 80, 80, 80, 80, 84, 84, 100, 100, 100, 100, 108, 108, 108, 108, 147, 147, 150, 150, 150, 150, 159, 159, 171, 171, 171, 171, 201, 201, 201, 201, 201, 201, 238, 238]}}, "density_of_states": {"bin_width_cm-1": 20, "percent_of_modes": [1, 8, 14, 11, 17, 8, 0, 13, 9, 6, 11, 2]}, "mean_frequency_cm-1": 117, "mean_frequency_by_element_cm-1": {"Mn": 139, "Hf": 114, "Br": 114}, "debye_temperature_of_the_mean_frequency_K": 224, "widest_gap_cm-1": 23, "branch_groups": [{"branches": 28, "range_cm-1": [0, 121], "kinetic_energy_percent": {"Br": 79, "Hf": 13}}, {"branches": 20, "range_cm-1": [144, 239], "kinetic_energy_percent": {"Br": 70, "Mn": 19, "Hf": 11}}], "zero_point_energy_meV_per_atom": 21.8, "vibrational_free_energy_meV_per_atom": {"50 K": 20, "100 K": 13, "200 K": -15, "298 K": -55, "600 K": -221, "1000 K": -502}, "vibrational_entropy_J_per_K_mol_atoms": {"50 K": 8.2, "100 K": 19.2, "200 K": 34.1, "298 K": 43.6, "600 K": 60.7, "1000 K": 73.4}, "isochoric_heat_capacity_J_per_K_mol_atoms": {"50 K": 11.9, "100 K": 19.3, "200 K": 23.2, "298 K": 24.1, "600 K": 24.7, "1000 K": 24.9}, "isochoric_specific_heat_at_298_K_J_per_g_K": 0.271, "mean_on_site_force_constant_N_per_m": {"Mn": 74, "Hf": 192, "Br": 76}, "rms_displacement_along_one_axis_at_298_K_Å": {"Mn": 0.15, "Hf": 0.13, "Br": 0.15}, "rms_displacement_along_one_axis_at_0_K_Å": {"Mn": 0.055, "Hf": 0.038, "Br": 0.051}, "rms_displacement_by_axis_at_298_K_Å": {"Mn": {"c": 0.166, "perpendicular to c": 0.141}, "Hf": {"c": 0.139, "perpendicular to c": 0.126}, "Br": {"c": 0.15, "perpendicular to c": 0.149}}}, "structure": {"cell": {"a": 6.648, "c": 12.437}, "sites": [["Mn", "2a", 0, 0, 0.25], ["Hf", "2c", "1/3", "2/3", 0.25], ["Br", "12i", 0.0189, 0.3418, 0.1277]], "relaxed_in": "r²SCAN+U+rVV10 (U = 1.7 eV on Mn)", "starting_structure": "a calculated one, made by putting other elements into a structure from the Materials Project or the Crystallography Open Database and relaxing it with the learned potential PET-OMat"}, "ground_state": {"method": "r²SCAN+U+rVV10", "program": "dft", "energy_above_hull_meV_per_atom": 0, "magnetic_order": "antiferromagnetic"}, "notes_on_the_results": {"notes": ["The optical frequencies at Γ are without the shift of the longitudinal modes, which takes none above the highest.", "The zone's boundary is listed only where a wave doubles the cell. The softest mode there has 66% of its kinetic energy on Br and 26% on Hf, and moves the atoms mostly perpendicular to c.", "The forces are those of its calculated antiferromagnetic order at 0 K."]}, "run_times": {"this_property": ["r²SCAN+U+rVV10 single point, 40 runs (spin-polarised): from 20 s (16 atoms, 4×4×4 k-mesh) to 2.7 min (32 atoms, 32 k-points) on 16 vCPUs, summing to 37 min.", "PBEsol+U single point (16 atoms, 32 k-points, spin-polarised): 16 s on 4 vCPUs (Intel Xeon).", "PBEsol+U relaxation, 2 runs (16 atoms, spin-polarised): 9 s (108 k-points, 2 steps) and 23 s (32 k-points, 8 steps) on 16 vCPUs.", "PBEsol+U single point with band energies, 2 runs (16 atoms, 108 k-points, spin-polarised): 14 s (bands at 28 k-points) and 29 s (bands at 25 k-points) on 16 vCPUs (AMD EPYC).", "PBEsol+U DFPT permittivity and Born charges with their ground state (16 atoms, 48 k-points, further k-points of its own for the field's response, spin-polarised): 45 s on 16 vCPUs (AMD EPYC).", "phonopy, phonon spectrum and thermal properties from given force constants (16 atoms): 3 s on 4 vCPUs (AMD EPYC).", "phonopy, phonon density of states from given force constants (16 atoms): 4 s on 4 vCPUs (Intel Xeon).", "phonopy, phonon dispersion from given force constants (16 atoms): 1 s on 4 vCPUs (AMD EPYC).", "Together these used 10 vCPU-hours."]}}